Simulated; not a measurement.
{"formula": "(H3O)SO3F", "space_group": "Pnma", "property": "relaxed structure and formation energy", "method": {"name": "r²SCAN+rVV10", "program": "dft", "known_error": "On molecular and organic crystals with hydrogen in our tests, none with a Hubbard U, it put 14 formation energies 0.1 eV per atom below their measured enthalpies, and made volumes 5% too small, on average. Its competing phases and elements may have used any of our builds. Put on one zero, their energies agreed within 0.13 meV per atom in nine of ten, but about one magnetic run in fifty ended in another state."}, "notes": ["A learned potential took the relaxation's first steps, and DFT finished it. No distortion of lower symmetry was looked for, except any that an order of spins or orbitals brings, so the crystal may be unstable against one.", "The hull is built from a list of measured and predicted phases of these elements, in the same method. Most of those were relaxed by a learned potential and then loosely by DFT, which in a few left the potential's cell as it was.", "The formation energy leaves out zero-point energy, which matters with so much hydrogen.", "The cohesive energy is relative to free atoms, and not to free molecules.", "A label such as H1 counts that element's sites, in the structure's order.", "Our list of phases has no other structure of this formula, so none was compared.", "In a crystal of molecules, the gap in r²SCAN+rVV10 was typically 35 to 45% narrower than by G₀W₀ in our tests."], "structure": {"cell": {"a": 7.726, "b": 6.338, "c": 7.181}, "sites": [["H", "4c", 0.2322, 0.25, 0.0813], ["H", "8d", 0.0728, 0.1198, 0.1848], ["S", "4c", 0.0464, 0.25, 0.6919], ["O", "4c", 0.1489, 0.25, 0.1853], ["O", "4c", 0.4153, 0.25, 0.9498], ["O", "8d", 0.0606, 0.0594, 0.8024], ["F", "4c", 0.2214, 0.25, 0.5781]], "relaxed_in": "r²SCAN+rVV10", "before_relaxation": {"source": "a calculated one from the Materials Project", "space_group": "Pnma", "cell": {"a": 8.204, "b": 6.539, "c": 7.698}, "sites": [["H", "4c", 0.2316, 0.25, 0.0799], ["H", "8d", 0.085, 0.1201, 0.1872], ["S", "4c", 0.0133, 0.25, 0.6926], ["O", "4c", 0.1552, 0.25, 0.181], ["O", "4c", 0.3885, 0.25, 0.9394], ["O", "8d", 0.0284, 0.0641, 0.796], ["F", "4c", 0.1806, 0.25, 0.5828]]}}, "values": {"formation_energy_eV_per_atom": -1.352, "energy_above_hull_meV_per_atom": 0, "cohesive_energy_eV_per_atom": 3.84, "band_gap_eV": 6.42, "gap_is_direct": false, "least_direct_gap_eV": 6.49, "density_g_per_cm3": 2.23, "volume_Å3_per_atom": 9.77, "magnetic_order": "none", "dimensions_of_bonding": 0, "is_polar": false, "nearest_neighbours_Å": {"H–O": 0.99, "S–O": 1.44, "S–F": 1.58}, "neighbours": {"H1 and H2": "1 O at 0.99 to 1.01 Å, facing 1 O at 1.54 to 1.70 Å (O–H···O 164 to 172°)", "S": "3 O (1 at 1.44 and 2 at 1.45 Å) and 1 F at 1.58 Å", "O1": "3 H (1 at 0.99 and 2 at 1.01 Å)", "O2 and O3": "1 S at 1.44 to 1.45 Å", "F": "1 S at 1.58 Å"}, "lowest_mixture_of_other_formulas": [{"formula": "(H3O)HSO4", "space_group": "P2_1/c", "share_of_atoms": 0.714, "formation_energy_eV_per_atom": -1.214, "structure_is_from": "the Materials Project"}, {"formula": "SO2F2", "space_group": "P4_12_12", "share_of_atoms": 0.198, "formation_energy_eV_per_atom": -1.669, "structure_is_from": "the Materials Project"}, {"formula": "(H3O)(HF)3F", "space_group": "P-1", "share_of_atoms": 0.087, "formation_energy_eV_per_atom": -1.541, "structure_is_from": "the Materials Project"}], "energy_above_that_mixture_meV_per_atom": -19}, "notes_on_the_results": {"notes": ["The strongest bonds, judged by their lengths, form separate SO₃F and H₃O groups, and the shortest contact between those is H–O at 1.54 Å. Between atoms other than H it is O–O at 2.54 Å.", "The formation energy is relative to H₂ molecules, orthorhombic S₈, O₂ molecules and F₂ molecules.", "The relaxed crystal is itself among the listed phases, one from the Materials Project, and the Materials Project or the COD lists a sample in its space group.", "No moments survive from a start with parallel spins.", "The band gap is indirect, from a point near k = (0, 0, 0.42) to Γ. The least direct gap lies at Γ. Here k is in the reciprocal axes of the conventional cell."]}, "run_times": {"relaxation_and_ground_state": ["The learned potential PET-MAD, first guess at the structure, which DFT may not use (36 atoms): 31 s on 4 vCPUs (Intel Xeon).", "r²SCAN+rVV10 single point (36 atoms, 36 k-points, spin-polarised): 9 s on 16 vCPUs (AMD EPYC).", "r²SCAN+rVV10 relaxation, 2 runs (36 atoms): 11 s (120 k-points, 2 steps) and 17 s (36 k-points, 11 steps) on 16 vCPUs (AMD EPYC).", "r²SCAN+rVV10 single point with band energies, 3 runs (36 atoms, 36 k-points): from 6 s (bands at 8 k-points) to 12 s (bands at 55 k-points) on 16 vCPUs (AMD EPYC), summing to 25 s.", "Together these used 19 vCPU-minutes."]}}